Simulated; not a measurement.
{"film": "Ni2Al3", "face": "Ni₂Al₃(10-11)", "precursor": "Ni(Me-amd)2", "co_reactants": ["Al(CH3)3", "H2"], "abbreviations": {"HMe-amd": "N,N'-dimethylacetamidine, C4H10N2", "Me-amd": "N,N'-dimethylacetamidinate, C4H9N2"}, "about": "A calculated cycle of thermal atomic layer deposition (ALD), in growth on one face of the film itself, so it says nothing of nucleation on another material. Its values are calculated, and use a measurement only where they say so. The precursor and the process may never have been tried, and volatility wasn't calculated. * marks an adsorbed species, (g) a gas and (s) a solid. Formulas show which atoms are joined, and no multiple bonds.", "caveat": "In rev-vdW-DF2's tests of this slab with Cl, CO and an adatom, a finer k-mesh than the energies' moved an energy of adsorption by up to 0.01 eV (0.9%), a wider cell (where the site was the same) by 0.01 eV (0.9%), and more held layers by 0.04 eV (2.9%), where the percentages are of those energies' mean size.", "series": ["Thermal ALD on Ni₂Al₃(10-11) with Al(CH3)3 and then H2, in which the metal's precursor changes", "Thermal ALD on Ni₂Al₃(10-11) from Ni(Me-amd)2, in which the co-reactant changes", "Thermal ALD from Ni(Me-amd)2 and Al(CH3)3 and then H2, in which the film or its face changes"], "conditions": "Ni(Me-amd)2 at 10 Pa for 2 s, then Al(CH3)3 at 100 Pa for 10 s, then H2 at 100 Pa for 10 s, each followed by 5 s in vacuum. Single Al(CH3)3 units are in equilibrium with larger molecules, which are taken to land as such units with no barrier.", "method": {"slab": "The slab was cut from the crystal at rev-vdW-DF2's lattice (a = 4.023, c = 4.895 Å), and is 8.5 Å thick, with its lowest 56% of atoms held and Al outermost. In rev-vdW-DF2 it had the lowest surface energy of 27 endings of 9 low-index faces that aren't polar, each in its smallest cell, at chemical potentials midway between those of the film's equilibria with its two neighbouring solids.", "dft": "Plane-wave PAW DFT in our DFT code. Each adsorbed fragment and each step was calculated alone on a slab about 11 to 14 Å wide. Learned potentials proposed poses and paths, and rev-vdW-DF2 gave the structures and the adsorbates' harmonic vibrations. r²SCAN+rVV10, optB88-vdW and RPBE are single points on those. optB88-vdW is close kin to rev-vdW-DF2, so their agreement shows little. RPBE has no dispersion, and can leave a molecule unbound on those structures, which acts as a false barrier to its landing, so its kinetics means little for bulky precursors.", "network": "The steps were listed by rule: the loss of each ligand, the scissions of small fragments, chosen transfers of H and of ligands, and the ways to volatile products. A step outside that list may be faster. A metal complex or silane that any of our cycles doses is taken only in the pose in which it lands, even where a step makes it on the face. Some have a form that is lower by 0.2 to about 2 eV, so such a step can be far too slow. A larger ligand breaks down only by the one or two routes that a rough search with the learned potential PET-MAD found easiest, and takes H in one order. That choice matters: for one Ru precursor, adding other cycles' carbon fragments cut the growth 7 to 600 times, and the precursor's own deposition thousands of times. The co-reactant by itself runs on all this cycle's steps, which depend on the precursor's ligands, so its own deposit, and whether growth counts as self-limited, can differ greatly between cycles on one face.", "rates": "Harmonic transition-state theory, on the adsorbates' own modes less a saddle's lowest, with those under 50 cm⁻¹ raised to that, and ideal gases with their full entropy. There's no tunnelling, and equivalent paths count once. Diffusion and a molecule's landing in its adsorbed state are assumed to have no barrier. An atom joins or leaves a solid, with no barrier, as a bare adatom. On a flat face a lone one usually lies well above the solid, so the last ligand may leave more easily at a real step or island. A metal atom can also do so with one of the face's O, as at a kink, and in a further run with one halogen. Either can give etching, which may or may not be real. Where DFT's layers of a compound film's own elements, or of Al or Zn, gather into islands, atoms also pass straight between those and the solids, which can speed etching as well as growth, though a step's values are a lone adatom's. Other atoms first have to leave theirs.", "simulation": "Our own mean-field rate equations, with 15 sites a nm² and nothing fitted to measurements, ran from the clean face for up to 100 cycles. Residues can go on building up for thousands, so even a growth that isn't marked as still changing may later fall, or stop. By-products never return, one with a metal, Si or B but no C or H leaves no faster than its vapour pressure in that functional allows (where it isn't also a reactant, and the calculated solids and 100 Pa of O2 can make it up; RPBE's is often many powers of ten above the others', and can give false etching), and the face keeps its structure. In a cycle, residues stay on top and block the face, and a solid that their chemical potentials favour is only noted. The precursor was also run by itself, on the steps that all its cycles on this face share, and once more with its metal's carbides, nitrides, oxides and phosphides free to grow and one atomic layer of the film within reach. Any carbon of its own can also become graphite, with no barrier, in a third such run, and in no other. In those three its own O, and its N except on a nitride, are crowded as its other fragments are. No other solid has a surface of its own, so the model can miss the growth of an oxide that ends a real window. The cycles ended sooner only where they repeated exactly, or were very slow to integrate. Any others are marked as still changing if their deposit varied by over 5% plus 0.005 atoms a nm² in the last 30, unless they swing. A swing's mean can depend on the time steps. The metal and each calculated compound of the film's two elements can grow, with no barrier to nucleation or to mixing, though a bare metal atom reaches a compound only through its pure solid, and one atomic layer of the earlier film can react in each cycle, or in the whole of a reactant's run by itself. Many windows rest on that depth. Bare foreign adatoms that are under 1e-20 a site name no solid, unless the face also holds islands of them, or bare carbon chains.", "crowding": "A fragment's binding weakens as in DFT's layers of it, or of one with the same two or more atoms other than H, and steeply beyond the densest, which a small cell can make too sharp for a large ligand. Any other, and NH3, is raised by the layer's spreading pressure times its van der Waals footprint, and if it's volatile by at most its binding. Any attraction in DFT's layers is left out, unless single atoms gather into islands. A gas with a calculated vapour pressure counts as volatile above 1e-4 Pa, a sharp switch that can itself start or stop the growth. Only this cycle's own layers lend their curves, so another cycle on this face may crowd the same fragment differently. A molecule that may lie on top of the layer takes almost no room, so one that evaporates slowly can pile up past a layer. A metal complex's saddle is raised as its reactants are, and any other by the mean of its two sides. There are no hydrogen bonds between unlike species, so NH3 and H2O are hindered too much. In 5678 of our rev-vdW-DF2 calculations of a fragment or a saddle in a layer of another, made after this rule was chosen, the mean rise was 0.52 eV, and 0.80 eV by this rule, whose mean error was 0.50 eV (77% of the rises' mean size). 40% of those layers were of O, CO, Cl or F, and 75% on pure metals. A full layer can jam, since a step's products need their whole size in it, which can give a false lack of growth. Growth can be very sensitive to those sizes: making one residue 7% smaller cut one cycle's a hundredfold, and giving fragments that differ only in H their own sizes, in place of one, moved some onsets by over 200 K, in several functionals alike. The model also assumes that H crowds only H, that bare metal atoms crowd only each other, that a co-reactant's own O, N, halogen, Si, B, Al or Zn species crowd only each other (but for O beside a halide or oxide precursor), and that all the rest crowd each other. In DFT's layers those groups do crowd each other. The assumption stands in for a real layer's defects and for reactions on top of it, so the groups' amounts can add up to more than a real face holds. One further run has a single group. Where a layer was calculated in two cells, and its lone fragment binds more strongly in the wider one than in the narrower, that gain is left out, as is any smaller repulsion."}, "checks_against_measurements": ["This model missed our pass mark against published processes (70% of each outcome right, and temperatures within 50 K, better than guessing their median and 75% in order). So did an earlier version, whose cases guided its changes. It ran at its own doses, on flat faces, and is fitted to no case, but wasn't built blind to any. Growth counted, self-limited or not, at any temperature that the paper tried, unless one foreign solid stayed favoured. The figures are rev-vdW-DF2's. Its new cases are too few for a pass. Of 6 processes that grew the metal, it grew it in 3, but all of those are just old cases with one more dose. In 6 that grew an oxide or a nitride, it grew no metal, but nothing else either. For 7 precursors, its temperatures of decomposition were a mean 219 K from the published ones (42% of the absolute temperature; +162 K with its sign), or 120 K (23%; +40 K) if their carbon can become graphite, against 85 K for guessing their median. Many of the published ones are only upper bounds, and one is disputed. On the old cases, which are no test of the changes, it grew the metal in 19 of the 24 that did (RPBE in 4, and rev-vdW-DF2 in 2 if every adsorbate crowds every other), and wrongly in 3 of the 11 that didn't. It was off by 78 K (16%; +58 K) in 18 lowest reported temperatures of growth, against 47 K for guessing, and by 267 K (50%; +255 K) in 8 of decomposition, or 126 K (24%; +37 K) with graphite, against 86 K. Temperatures outside 50 to 650 °C count as those ends, and without graphite 9 of the 15 precursors didn't decompose below 650 °C. Most of the processes that grew the metal burn the ligands of Ru, Rh or Ir, and none confirms the model's growth from a chloride, or of a silicide or an aluminide.", "The model also missed our pass mark on published processes for Co, Cu, Ni, Pt, W and four nitrides, with no silicide or aluminide among them. They were listed beforehand, but the model was then changed after runs on closely related cycles, and a few weren't calculated. In rev-vdW-DF2 it grew the metal in 13 of 15 that did (7 if every adsorbate crowds every other, and 4 in RPBE), though two of those were only a Cu precursor's own decomposition. The count stayed at 13 until more of nitrogen's steps were added, which made it 14, but that came after these results had been seen, so the gain is no test. It grew the metal in just 2 of 12 more that had been set aside as poorer tests. It grew a conducting nitride in 2 of 10 that did, and only from 450 °C. Of 28 that gave an oxide, another nitride or nothing, it wrongly grew the conductor in 11 (4 with that crowding), and nothing in 14. With O₂ or O₃ as the only co-reactant, all 12 processes of Co, Cu, Ni and W really gave oxides, but it gave the metal in 7. It was off by a mean 122 K (23% of the absolute temperature; +89 K with its sign) in 11 lowest reported temperatures of growth, most of all on the nitrides, against 79 K for guessing their median. In 11 temperatures of decomposition, many only bounds and none on Cu or Ni, it was off by 264 K (51%; +264 K), or 135 K (26%; +84 K) with graphite, against 66 K. Those figures count as 650 °C the 2 that didn't grow below that, and the 7 that didn't decompose (1 with graphite).", "Against the tabulated enthalpies of 26 whole reactions of 12 precursors (halides, carbonyls and RuO₄), for each molecule of precursor, the mean absolute error was 1.57 eV (47% of the mean size) in rev-vdW-DF2, 1.59 (47%) in r²SCAN+rVV10, 1.94 (57%) in optB88-vdW and 1.76 (52%) in RPBE. Every one was too far uphill in every method, so the methods' spread doesn't show this error. VASP repeated three of them in all but RPBE, and was a further 0.05 to 0.36 eV uphill (2% to 13% of the error). In rev-vdW-DF2, 93 differences between them of over 0.3 eV (5.1 on average) were 15% off, and 95% had the right sign. So rev-vdW-DF2 missed our pass mark (0.5 eV and 15%). For 3 that burn two precursors' ligands, the mean absolute error was 5.53 eV (8.9% of the mean size) in rev-vdW-DF2, 4.46 (7.1%) in r²SCAN+rVV10, 5.67 (9.1%) in optB88-vdW and 4.88 (7.8%) in RPBE. So rev-vdW-DF2 missed our pass mark (the same).", "Against 15 barriers of small molecules on Ru, Rh, Ir and NiAl, derived from measurements (three are those of functionals that match molecular beams, one of them RPBE), the mean absolute error was 0.41 eV (46% of the mean size) in rev-vdW-DF2, 0.50 (55%) in r²SCAN+rVV10, 0.35 (39%) in optB88-vdW and 0.16 (18%) in RPBE. On average rev-vdW-DF2 put the 7 from the gas 0.56 eV (77%) too low, the 5 splittings on the surface 0.29 eV (31%) too low and the 3 recombinations 0.28 eV (22%) too high. In rev-vdW-DF2, 29 differences between them of over 0.2 eV (0.87 on average) were 58% off, and 86% had the right sign. So rev-vdW-DF2 missed our pass mark (0.2 eV and 25%, with differences under 50% off and 85% right in sign). RPBE met it. Trends between faces are barely tested. No measured case had a halogen, a precursor or a large ligand, or was on Mo or a silicide.", "Against 9 binding energies of H, O and small molecules on Ru, Rh and Ir, derived from measurements, the mean absolute error was 0.33 eV (29% of the mean size) in rev-vdW-DF2, 0.49 (43%) in r²SCAN+rVV10, 0.33 (29%) in optB88-vdW and 0.29 (25%) in RPBE. In rev-vdW-DF2, all of them were too strong. RPBE's error is mostly that of NH₃ and two alkanes, which it binds too weakly or not at all. In rev-vdW-DF2, 7 differences between them of over 0.2 eV (0.61 on average) were 25% off, and 100% had the right sign. So rev-vdW-DF2 missed our pass mark (0.2 eV and 25%, with differences under 50% off and 85% right in sign). Trends between faces are barely tested. No measured case had a halogen, a precursor or a large ligand, or was on Mo or a compound."], "this_network": {"fragments": 60, "steps": {"with a saddle": 95, "with no saddle on their lowest proposed path": 2}, "layers": 15}, "how_steps_are_given": "Each functional's list is the reaction energy and the barrier (electronic, in eV), and log10 of the rate constant per second at 200, 300 and 400 °C. All are for the bare face, and count from reactants that lie apart, so crowding changes them. A rate is the constant times each reactant's coverage, and a landing's is for one site at its dose's pressure. The bonds and the prefactor are rev-vdW-DF2's, and the prefactor goes with the electronic barrier at 300 °C. The lists of fastest steps rank only scissions, chosen transfers and desorption, and not additions or most other reverse steps, which may be faster.", "cycle": {"simulation": "rev-vdW-DF2's at 300 °C", "outcome": "self-limited growth, with solid AlN favoured", "its last cycle's balance for each Ni atom, to two figures, without traces but with side reactions, which an endless supply of gas can make huge": "Ni(Me-amd)2(g) + 2 Al(CH3)3(g) → 0.067 Ni2Al3(s) + 0.057 Ni3Al4(s) + 0.69 NiAl(s) + 0.92 Al(Me-amd)(CH3)2(g) + 0.84 CH3NC(CH3)NCH2(g) + 0.24 CH3CHNCH3(g) + 0.23 HCN(g) + 0.53 H2(g) + 4.3 CH3(g)", "doubt": "For its gases to leave at 300 °C, the model's crowding has to weaken their binding: CH3NC(CH3)NCH2's by at least 1.7 eV. On a real face they may stay, or react in another way.", "route": "One closed route along that cycle's net flows, for one unit of NiAl. Others run beside it, so its net reaction needn't be the balance. On balance this route takes up no H2.", "net": {"reaction": "Ni(Me-amd)2(g) + 2 Al(CH3)3(g) → NiAl(s) + Al(Me-amd)(CH3)2(g) + CH3NC(CH3)NCH2(g) + 1/2 H2(g) + 4 CH3(g)", "electronic energy, and free energy at 200, 300 and 400 °C with each gas at 1 bar, in eV": {"rev-vdW-DF2": [4.8, 2.11, 1.65, 1.19], "r²SCAN+rVV10": [4.17, 1.49, 1.02, 0.56], "optB88-vdW": [4.8, 2.12, 1.66, 1.2], "RPBE": [4.33, 1.65, 1.19, 0.73]}, "agreement": "The functionals agree on the sign at 300 °C, where they differ by up to 0.64 eV, or 46% of its mean size.", "by_other_methods": {"about": "Enthalpy at 298 K, partly from measurement. The gases and the solid's free atoms are in each method, in Gaussians, with rev-vdW-DF2's vibrations. The atoms condense by their elements' measured enthalpies of sublimation (CRC Handbook, 2000), and a compound forms from its elements in rev-vdW-DF2. It has no spin–orbit coupling, whose lowering of a heavy atom would put deposition further downhill. No rate or simulation uses it. Against the tabulated enthalpies of 12 reductions of gaseous halides and oxides by H₂, the mean absolute error was 0.46 eV (20% of the mean size) in ωB97M-V, 0.55 (23%) in ωB97M(2) and 0.35 (15%) in CCSD(T). So ωB97M-V missed our pass mark (0.5 eV and 15%). On the 26 reactions by which the slabs' methods were checked, the mean absolute error was 0.72 eV (21% of the mean size) in ωB97M-V, 0.85 (25%) in ωB97M(2) and 0.32 (9.4%) in CCSD(T). On the 3 that burn ligands, the mean absolute error was 1.68 eV (2.7% of the mean size) in ωB97M-V, 1.68 (2.7%) in ωB97M(2) and 0.32 (2.1%) in CCSD(T) (on the 1 that gave a value). No scored case had Rh or Ir. The double hybrid ωB97M(2) can break down on Ni and Co complexes: it gives 4.0 eV for Ni(CO)4 → Ni + 4 CO, over twice CCSD(T)'s 1.9. No scored case had Co.", "enthalpy_at_25_°C_eV": {"CCSD(T)": 4.51, "ωB97M-V": 4.26, "ωB97M(2)": 5.18}}}, "doses": [{"dose": "Ni(Me-amd)2", "sum": "5/2 NiAl(s) + Ni(Me-amd)2(g) → 1/2 Ni5Al3(s) + Al(Me-amd)* + Ni* + CH3NC(CH3)NCH2(g) + 1/2 H2(g)", "steps": [{"step": "Ni(Me-amd)2(g) → Ni(Me-amd)2*", "rev-vdW-DF2": [-5.42, 0.0, 3.7, 3.7, 3.7], "r²SCAN+rVV10": [-5.64, 0.0, 3.7, 3.7, 3.7], "optB88-vdW": [-5.56, 0.0, 3.7, 3.7, 3.7], "RPBE": [-3.2, 0.0, 3.7, 3.7, 3.7]}, {"step": "Ni(Me-amd)2* → Ni(Me-amd)* + Me-amd*", "note": "Its lowest proposed path had no saddle. Any further barrier is the height of a pose on that path over the lowest one.", "rev-vdW-DF2": [-1.15, 0.11, 11.2, 11.5, 11.7], "r²SCAN+rVV10": [-1.14, 0.1, 11.4, 11.6, 11.8], "optB88-vdW": [-1.19, 0.08, 11.6, 11.8, 11.9], "RPBE": [-1.51, 0.07, 11.7, 11.8, 12.0], "log10_prefactor": 12.5}, {"step": "Ni(Me-amd)* → Ni(CH3NC(CH3)NCH2)* + H*", "rev-vdW-DF2": [-0.23, 0.66, 7.1, 8.1, 8.8], "r²SCAN+rVV10": [-0.22, 0.59, 7.9, 8.8, 9.4], "optB88-vdW": [-0.29, 0.74, 6.3, 7.4, 8.3], "RPBE": [-0.11, 0.74, 6.3, 7.4, 8.2], "bonds_at_the_saddle": "C–H 1.69 Å", "log10_prefactor": 13.9}, {"step": "Ni(CH3NC(CH3)NCH2)* → Ni* + CH3NC(CH3)NCH2*", "rev-vdW-DF2": [-0.21, 0.67, 5.4, 6.6, 7.5], "r²SCAN+rVV10": [-0.12, 0.78, 4.1, 5.6, 6.6], "optB88-vdW": [-0.25, 0.65, 5.5, 6.7, 7.6], "RPBE": [-0.38, 0.59, 6.2, 7.3, 8.1], "bonds_at_the_saddle": "Ni–N 3.17 Å", "log10_prefactor": 12.5}, {"step": "CH3NC(CH3)NCH2* → CH3NC(CH3)NCH2(g)", "rev-vdW-DF2": [4.07, 4.07, -23.0, -15.6, -10.4], "r²SCAN+rVV10": [4.34, 4.34, -25.9, -18.0, -12.5], "optB88-vdW": [4.17, 4.17, -24.0, -16.4, -11.1], "RPBE": [2.93, 2.93, -10.8, -5.6, -1.9], "log10_prefactor": 20.2}, {"step": "2 H* → H2*", "times": "1/2", "rev-vdW-DF2": [0.8, 1.05, 2.4, 4.2, 5.6], "r²SCAN+rVV10": [0.92, 1.19, 0.9, 3.0, 4.5], "optB88-vdW": [0.87, 1.13, 1.5, 3.5, 5.0], "RPBE": [0.73, 1.05, 2.3, 4.2, 5.6], "bonds_at_the_saddle": "H–H 0.92 Å", "log10_prefactor": 13.4}, {"step": "H2* → H2(g)", "times": "1/2", "rev-vdW-DF2": [0.05, 0.05, 11.5, 11.4, 11.3], "r²SCAN+rVV10": [0.05, 0.05, 11.5, 11.4, 11.3], "optB88-vdW": [0.06, 0.06, 11.3, 11.3, 11.2], "RPBE": [-0.01, 0.0, 12.1, 11.9, 11.8], "log10_prefactor": 11.8}, {"step": "5/2 NiAl(s) → 1/2 Ni5Al3(s) + Al*", "reaction_energy_eV": {"rev-vdW-DF2": 0.93, "r²SCAN+rVV10": 1.14, "optB88-vdW": 0.83, "RPBE": 0.9}}, {"step": "Al* + Me-amd* → Al(Me-amd)*", "rev-vdW-DF2": [0.45, 1.12, 0.4, 2.4, 3.7], "r²SCAN+rVV10": [0.49, 1.29, -1.5, 0.8, 2.4], "optB88-vdW": [0.43, 1.07, 1.0, 2.8, 4.1], "RPBE": [1.06, 1.65, -5.2, -2.3, -0.2], "bonds_at_the_saddle": "Al–N 3.31 Å", "log10_prefactor": 12.2}]}, {"dose": "Al(CH3)3", "sum": "1/2 Ni5Al3(s) + Al(Me-amd)* + 2 Al(CH3)3(g) + Ni* → 7/2 NiAl(s) + Al(Me-amd)(CH3)2(g) + 4 CH3(g)", "steps": [{"step": "Al(CH3)3(g) → Al(CH3)3*", "times": "2", "rev-vdW-DF2": [-1.17, 0.0, 5.0, 4.9, 4.9], "r²SCAN+rVV10": [-1.32, 0.0, 5.0, 4.9, 4.9], "optB88-vdW": [-1.18, 0.0, 5.0, 4.9, 4.9], "RPBE": [-0.38, 0.0, 3.7, 3.2, 2.9]}, {"step": "Al(CH3)3* → Al(CH3)2* + CH3*", "times": "2", "rev-vdW-DF2": [-0.58, 0.0, 12.8, 12.7, 12.7], "r²SCAN+rVV10": [-0.64, 0.02, 12.5, 12.5, 12.5], "optB88-vdW": [-0.58, 0.0, 12.8, 12.8, 12.8], "RPBE": [-0.65, 0.0, 12.9, 12.8, 12.8], "bonds_at_the_saddle": "Al–C 2.43 Å", "log10_prefactor": 12.7}, {"step": "Al(CH3)2* → Al(CH3)* + CH3*", "times": "2", "rev-vdW-DF2": [-0.64, 0.01, 12.8, 12.8, 12.8], "r²SCAN+rVV10": [-0.61, 0.06, 12.3, 12.4, 12.5], "optB88-vdW": [-0.7, 0.0, 12.9, 12.9, 12.9], "RPBE": [-0.75, 0.0, 12.8, 12.8, 12.9], "bonds_at_the_saddle": "Al–C 2.41 Å", "log10_prefactor": 12.9}, {"step": "Al(CH3)* → Al* + CH3*", "times": "2", "rev-vdW-DF2": [-0.22, 0.72, 4.6, 5.9, 6.8], "r²SCAN+rVV10": [-0.18, 0.81, 3.6, 5.1, 6.1], "optB88-vdW": [-0.22, 0.76, 4.2, 5.5, 6.5], "RPBE": [-0.11, 0.93, 2.4, 4.0, 5.2], "bonds_at_the_saddle": "Al–C 2.46 Å", "log10_prefactor": 12.2}, {"step": "Al(Me-amd)* + CH3* → Al(Me-amd)(CH3)*", "rev-vdW-DF2": [-0.25, 1.15, 0.0, 2.1, 3.6], "r²SCAN+rVV10": [-0.27, 1.23, -0.9, 1.3, 3.0], "optB88-vdW": [-0.29, 1.19, -0.4, 1.8, 3.3], "RPBE": [-0.46, 1.26, -1.2, 1.1, 2.8], "bonds_at_the_saddle": "Al–C 3.09 Å", "log10_prefactor": 12.2}, {"step": "Al(Me-amd)(CH3)* + CH3* → Al(Me-amd)(CH3)2*", "rev-vdW-DF2": [0.7, 1.16, -0.2, 1.9, 3.4], "r²SCAN+rVV10": [0.71, 1.23, -0.9, 1.3, 2.9], "optB88-vdW": [0.69, 1.22, -0.8, 1.4, 3.0], "RPBE": [0.83, 1.32, -1.9, 0.5, 2.3], "bonds_at_the_saddle": "Al–C 3.08 Å", "log10_prefactor": 12.1}, {"step": "Al(Me-amd)(CH3)2* → Al(Me-amd)(CH3)2(g)", "rev-vdW-DF2": [2.27, 2.27, -2.3, 1.9, 4.7], "r²SCAN+rVV10": [2.42, 2.42, -3.9, 0.5, 3.6], "optB88-vdW": [2.42, 2.42, -3.9, 0.5, 3.6], "RPBE": [0.51, 0.51, 13.0, 13.1, 13.1], "log10_prefactor": 21.8}, {"step": "CH3* → CH3(g)", "times": "4", "rev-vdW-DF2": [2.63, 2.63, -11.2, -6.5, -3.3], "r²SCAN+rVV10": [2.53, 2.53, -10.2, -5.7, -2.6], "optB88-vdW": [2.64, 2.64, -11.3, -6.7, -3.4], "RPBE": [2.27, 2.27, -7.3, -3.3, -0.6], "log10_prefactor": 16.6}, {"step": "Ni* → Ni(s)", "reaction_energy_eV": {"rev-vdW-DF2": 0.06, "r²SCAN+rVV10": -0.2, "optB88-vdW": 0.13, "RPBE": 0.2}}, {"step": "3/11 Ni5Al3(s) + Al* → 5/11 Ni3Al4(s)", "times": "11/6", "reaction_energy_eV": {"rev-vdW-DF2": -0.69, "r²SCAN+rVV10": -0.85, "optB88-vdW": -0.64, "RPBE": -0.64}}, {"step": "Ni3Al4(s) → 3 NiAl(s) + Al*", "times": "5/6", "reaction_energy_eV": {"rev-vdW-DF2": 0.41, "r²SCAN+rVV10": 0.5, "optB88-vdW": 0.42, "RPBE": 0.34}}, {"step": "1/3 Ni(s) + Al* → 1/3 NiAl3(s)", "times": "3", "reaction_energy_eV": {"rev-vdW-DF2": -0.47, "r²SCAN+rVV10": -0.54, "optB88-vdW": -0.41, "RPBE": -0.43}}, {"step": "1/2 NiAl3(s) → 1/2 NiAl(s) + Al*", "times": "2", "reaction_energy_eV": {"rev-vdW-DF2": 0.09, "r²SCAN+rVV10": 0.14, "optB88-vdW": 0.04, "RPBE": 0.05}}]}]}, "competing_reactions": {"fastest_steps_of_each_reactant_and_ligand": {"Ni(Me-amd)2*": [{"step": "Ni(Me-amd)2* → Ni(Me-amd)* + Me-amd*", "values": "as above"}, {"step": "Ni(Me-amd)2* → Ni(CH3NC(CH3)NCH2)(Me-amd)* + H*", "rev-vdW-DF2": [-0.66, 1.34, 0.5, 2.8, 4.4], "r²SCAN+rVV10": [-0.62, 1.5, -1.2, 1.4, 3.2], "optB88-vdW": [-0.79, 1.32, 0.7, 3.0, 4.5], "RPBE": [-0.49, 1.32, 0.7, 2.9, 4.5], "bonds_at_the_saddle": "C–H 2.14 Å", "log10_prefactor": 14.5}, {"step": "Ni(Me-amd)2* + H* → Ni(Me-amd)* + HMe-amd*", "note": "Its top is the highest of several saddles.", "rev-vdW-DF2": [-0.62, 1.47, -2.9, -0.3, 1.6], "r²SCAN+rVV10": [-0.59, 1.59, -4.2, -1.4, 0.7], "optB88-vdW": [-0.59, 1.54, -3.7, -0.9, 1.0], "RPBE": [-0.69, 1.74, -5.9, -2.7, -0.5], "bonds_at_the_saddle": "Ni–N 1.99 Å, N–H 1.53 Å", "log10_prefactor": 12.6}, {"step": "Ni(Me-amd)2* → Ni(Me-amd)2(g)", "rev-vdW-DF2": [5.42, 5.42, -35.3, -25.4, -18.4], "r²SCAN+rVV10": [5.64, 5.64, -37.6, -27.3, -20.0], "optB88-vdW": [5.56, 5.56, -36.7, -26.6, -19.4], "RPBE": [3.2, 3.2, -11.6, -5.9, -1.8], "log10_prefactor": 22.3}], "Al(CH3)3*": [{"step": "Al(CH3)3* → Al(CH3)2* + CH3*", "values": "as above"}, {"step": "Al(CH3)3* → Al(CH3)3(g)", "rev-vdW-DF2": [1.17, 1.17, 5.8, 7.8, 9.2], "r²SCAN+rVV10": [1.32, 1.32, 4.2, 6.5, 8.1], "optB88-vdW": [1.18, 1.18, 5.7, 7.8, 9.2], "RPBE": [0.38, 0.38, 13.0, 13.1, 13.1], "log10_prefactor": 18.1}], "H2*": [{"step": "H2* → H2(g)", "values": "as above"}, {"step": "H2* → 2 H*", "rev-vdW-DF2": [-0.8, 0.24, 8.2, 8.4, 8.6], "r²SCAN+rVV10": [-0.92, 0.27, 7.9, 8.2, 8.4], "optB88-vdW": [-0.87, 0.26, 8.0, 8.3, 8.5], "RPBE": [-0.73, 0.32, 7.3, 7.7, 8.0], "bonds_at_the_saddle": "H–H 0.92 Å", "log10_prefactor": 10.6}], "Me-amd*": [{"step": "Me-amd* → CH3CNCH3* + CH3N*", "rev-vdW-DF2": [-0.53, 0.58, 6.9, 7.8, 8.5], "r²SCAN+rVV10": [-0.58, 0.67, 5.9, 7.0, 7.8], "optB88-vdW": [-0.63, 0.51, 7.6, 8.4, 9.0], "RPBE": [-0.17, 0.84, 4.1, 5.6, 6.6], "bonds_at_the_saddle": "N–C 1.96 Å", "log10_prefactor": 12.9}, {"step": "Me-amd* → CH3NC(CH3)NCH2* + H*", "rev-vdW-DF2": [-0.2, 1.17, 0.8, 2.6, 3.9], "r²SCAN+rVV10": [-0.2, 1.26, -0.2, 1.8, 3.2], "optB88-vdW": [-0.27, 1.16, 0.9, 2.7, 4.0], "RPBE": [-0.09, 1.68, -4.6, -1.8, 0.1], "bonds_at_the_saddle": "C–H 1.65 Å", "log10_prefactor": 12.9}], "CH3*": [{"step": "CH3* → CH2* + H*", "rev-vdW-DF2": [-0.02, 1.44, -1.7, 0.7, 2.4], "r²SCAN+rVV10": [0.0, 1.56, -2.9, -0.3, 1.5], "optB88-vdW": [-0.07, 1.49, -2.2, 0.3, 2.1], "RPBE": [0.02, 1.5, -2.4, 0.2, 1.9], "bonds_at_the_saddle": "C–H 1.63 Å", "log10_prefactor": 13.4}, {"step": "CH3* → CH3(g)", "values": "as above"}]}, "the_precursor_alone": {"about": "One dose and purge of the precursor on the clean face at 400 °C, in rev-vdW-DF2's simulation.", "gases_given_off_less_taken_up_per_nm2": {"H2(g)": 34, "CH3CHNCH3(g)": 34, "Ni(Me-amd)2(g)": -31, "HCN(g)": 30, "CH3NC(CH3)NCH2(g)": 26, "CH3NCCH2(g)": 1.5, "C2H2(g)": 0.14}, "left_on_each_nm2": {"Ni*": 11, "N*": 5.7, "C*": 4.6, "CH*": 0.53, "Al(Me-amd)*": 0.28}, "doubt": "For its gases to leave at 400 °C, the model's crowding has to weaken their binding: CH3NC(CH3)NCH2's by at least 1.3 eV. On a real face they may stay, or react in another way.", "one_of_its_routes": "Ni(Me-amd)2(g) → Ni* + CH3NC(CH3)NCH2(g) + CH3CHNCH3(g) + HCN(g) + H2(g)", "steps": [{"step": "Ni(Me-amd)2(g) → Ni(Me-amd)2*", "values": "as above"}, {"step": "Ni(Me-amd)2* → Ni(Me-amd)* + Me-amd*", "values": "as above"}, {"step": "Ni(Me-amd)* → Ni(CH3NC(CH3)NCH2)* + H*", "values": "as above"}, {"step": "Ni(CH3NC(CH3)NCH2)* → Ni* + CH3NC(CH3)NCH2*", "values": "as above"}, {"step": "Me-amd* → CH3CNCH3* + CH3N*", "values": "as above"}, {"step": "CH3NC(CH3)NCH2* → CH3NC(CH3)NCH2(g)", "values": "as above"}, {"step": "CH3N* → CH2N* + H*", "rev-vdW-DF2": [0.03, 0.8, 5.5, 6.8, 7.7], "r²SCAN+rVV10": [-0.03, 0.9, 4.4, 5.9, 6.9], "optB88-vdW": [-0.02, 0.77, 5.8, 7.0, 7.9], "RPBE": [0.1, 0.75, 6.1, 7.2, 8.0], "bonds_at_the_saddle": "C–H 1.70 Å", "log10_prefactor": 13.8}, {"step": "CH2N* → HCN* + H*", "rev-vdW-DF2": [0.16, 1.25, 1.2, 3.3, 4.8], "r²SCAN+rVV10": [0.2, 1.31, 0.7, 2.9, 4.4], "optB88-vdW": [0.07, 1.22, 1.6, 3.6, 5.1], "RPBE": [0.24, 1.31, 0.6, 2.8, 4.4], "bonds_at_the_saddle": "C–H 1.92 Å", "log10_prefactor": 14.4}, {"step": "CH3CNCH3* + H* → CH3CHNCH3*", "rev-vdW-DF2": [-0.03, 0.54, 7.7, 8.7, 9.4], "r²SCAN+rVV10": [0.04, 0.62, 6.9, 8.0, 8.8], "optB88-vdW": [0.02, 0.59, 7.1, 8.2, 9.0], "RPBE": [-0.2, 0.31, 10.2, 10.7, 11.2], "bonds_at_the_saddle": "C–H 1.55 Å", "log10_prefactor": 13.4}, {"step": "CH3CHNCH3* → CH3CHNCH3(g)", "rev-vdW-DF2": [2.3, 2.3, -5.6, -1.4, 1.4], "r²SCAN+rVV10": [2.42, 2.42, -6.9, -2.5, 0.5], "optB88-vdW": [2.39, 2.39, -6.5, -2.2, 0.8], "RPBE": [1.36, 1.36, 4.5, 6.9, 8.5], "log10_prefactor": 18.8}, {"step": "HCN* → HCN(g)", "rev-vdW-DF2": [2.47, 2.47, -8.6, -4.1, -0.9], "r²SCAN+rVV10": [2.66, 2.66, -10.7, -5.8, -2.4], "optB88-vdW": [2.54, 2.54, -9.4, -4.7, -1.5], "RPBE": [1.73, 1.73, -0.8, 2.4, 4.6], "log10_prefactor": 17.6}, {"step": "2 H* → H2*", "values": "as above"}, {"step": "H2* → H2(g)", "values": "as above"}]}, "by_thermodynamics": {"about": "Each reactant's most favourable overall reaction by itself or with the film, whatever its rate, among the calculated solids and this network's gases, by rev-vdW-DF2's free energy at 300 °C.", "Ni(Me-amd)2": {"reaction": "5 Ni2Al3(s) + Ni(Me-amd)2(g) → 11 NiAl(s) + 4 AlN(s) + 7/2 C(s) + 9/2 CH4(g)", "electronic energy, and free energy at 200, 300 and 400 °C with each gas at 1 bar, in eV": {"rev-vdW-DF2": [-14.89, -16.93, -17.27, -17.59], "r²SCAN+rVV10": [-16.04, -18.08, -18.42, -18.74], "optB88-vdW": [-15.31, -17.34, -17.68, -18.01], "RPBE": [-13.15, -15.18, -15.52, -15.85]}, "agreement": "The functionals agree on the sign at 300 °C, where they differ by up to 2.90 eV, or 17% of its mean size."}, "Al(CH3)3": {"reaction": "Al(CH3)3(g) → 1/4 Al4C3(s) + 9/4 CH4(g)", "electronic energy, and free energy at 200, 300 and 400 °C with each gas at 1 bar, in eV": {"rev-vdW-DF2": [-1.58, -1.92, -1.98, -2.05], "r²SCAN+rVV10": [-1.71, -2.04, -2.11, -2.17], "optB88-vdW": [-1.54, -1.87, -1.94, -2.01], "RPBE": [-1.28, -1.62, -1.69, -1.75]}, "agreement": "The functionals agree on the sign at 300 °C, where they differ by up to 0.42 eV, or 22% of its mean size."}, "H2": "none"}, "decomposition_in_the_gas": {"method": "Single points in Gaussian bases in our DFT code, on PBE0-D3(BJ) structures, for the single steps that a search with the learned potential OrbMol-v2 found likeliest. Saddles have transition-state theory's rates, and bonds that break without one a ceiling, from rejoining at every collision. The rates are for 10 Pa of the vapour in 100 Pa of N2, and are forward ones alone, so less is lost where the products rejoin. Surfaces, chains and routes of several steps aren't counted, and can be far faster. Against 5 measured rates of silanes' and aluminium alkyls' eliminations at high pressure, the rates were off by a mean factor of 18.1 in ωB97M-V, 19.8 in PBE0-D3(BJ) and 86.0 in r²SCAN-D4. As free-energy barriers, in ωB97M-V, 8 differences between them of over 0.2 eV (0.68 on average) were 29% off, and 100% had the right sign. So ωB97M-V missed our pass mark (tenfold, with differences under 50% off and 85% right in sign). No transition metal's rate was checked, nor the slowing at low pressure. These rates aren't in the simulation.", "Ni(Me-amd)2": {"fastest_at_400_°C": "Ni(Me-amd)2 → NiH(Me-amd) + CH3NC(CH3)NCH2", "doubts": ["Some of these results are doubtful; see the notes after them."], "log10 of a ceiling on the calculated channels' forward rate per second at 200, 300 and 400 °C": {"ωB97M-V": [-7.4, -2.3, 1.3], "PBE0-D3(BJ)": [-8.8, -3.4, 0.4], "r²SCAN-D4": [-7.5, -3.5, -0.3], "ωB97M(2)": [-10.5, -4.7, -1.8], "CCSD(T)": [-9.3, -5.1, -1.8]}, "notes_on_the_results": {"doubts": ["The fastest channel, Ni(Me-amd)2 → NiH(Me-amd) + CH3NC(CH3)NCH2, needs a change of spin, so its real rate may be lower by many powers of ten.", "ωB97M-V's energy of Ni(Me-amd)2 → NiH(Me-amd) + CH3NC(CH3)NCH2 is 43 kJ/mol below CCSD(T)'s 326 (both electronic), so the main value is unsure.", "The energy of Ni(Me-amd)2 → NiH(Me-amd) + CH3NC(CH3)NCH2 by ωB97M(2) lies 43 kJ/mol outside the other functionals' 283 to 305 (all electronic). Either side may be wrong."]}}, "Al(CH3)3": {"fastest_at_400_°C": "Al(CH3)3 → Al(CH3)2 + CH3", "log10 of a ceiling on the calculated channels' forward rate per second at 200, 300 and 400 °C": {"ωB97M-V": [-21.6, -14.8, -9.9], "PBE0-D3(BJ)": [-18.9, -12.6, -8.1], "r²SCAN-D4": [-17.6, -11.4, -7.1], "ωB97M(2)": [-21.1, -14.3, -9.6], "CCSD(T)": [-20.3, -13.7, -9.0]}}, "H2": {"fastest_at_400_°C": "H2 → 2 H", "log10 of a ceiling on the calculated channels' forward rate per second at 200, 300 and 400 °C": {"ωB97M-V": [-39.8, -31.6, -25.8], "PBE0-D3(BJ)": [-38.0, -30.1, -24.5], "r²SCAN-D4": [-39.4, -31.3, -25.6], "ωB97M(2)": [-39.8, -31.6, -25.8], "CCSD(T)": [-40.2, -31.9, -26.1]}}}}, "simulated_growth": {"about": "Simulated every 25 °C. Growth is the metal's atoms a nm² in the last cycle, and counts from 0.15. It's unlimited, as in chemical vapour deposition, if it's over 30 or if a dose of the precursor by itself still deposits over a quarter as much after 200 to 1,900 s of it, on the shared steps, which lack any traps or routes that this cycle's add. That deposit may then still be changing, by tenfold or more. What one reactant deposits otherwise is named at about that share, and etching is a net loss of the metal. Such rates assume an endless supply of gas. Self-limited growth needn't be saturated, since the cycle may clear the residues that stop a reactant by itself. A window is where growth is self-limited, the metal's share of the deposit is within 9 at.% of the film's, the precursor doesn't go on depositing with its residues, and no foreign solid is named. One is named only if it's favoured at the end of every dose (in unlimited growth, of the precursor's), among the elements and the incomplete set of compounds, nearly all binary, that were calculated. The face also has to hold over one atom a nm² of each of its foreign elements, even if only in whole ligands, so a solid may be favoured within a window too. Of several, the one that gains most for each of its atoms is named, though another may be more stable. All four functionals put every checked deposition from a halide, a carbonyl or RuO4 too far uphill, by about half of its enthalpy's mean size, so a lack of growth, or etching, may be false even where they agree.", "doubt": "Any metal from the precursor by itself grows at this compound face's rates, though it would soon cover the face, so such growth may be false. As the precursor lands, a ligand already lets go of much of its hold on the metal, so its binding includes that, and its first barriers aren't those of the whole molecule. Whether a search finds such a form is partly chance, and can make similar precursors' binding differ by over 2 eV. The precursor's carbon has no sink in the model's main runs, so any that stays shuts the face, and limits the growth by assumption. A lack of deposition by the precursor alone, or a window's upper end, is therefore no sign that it's stable. In the other limit, if its carbon can also become graphite with no barrier, which may be too easy, the precursor alone first goes on depositing at 100 °C in rev-vdW-DF2. Only bare C atoms and chains become graphite, so any other fragments can jam the face, and delay that by over 100 K. Growth counts as self-limited at 225 to 350 °C in rev-vdW-DF2, though it's unlimited at a lower temperature. Only thresholds tell the two apart, so it may still rise in step with the dose. At 200 °C in r²SCAN+rVV10; 100 °C in RPBE, where no growth is given, Ni starts to deposit within 200 more cycles, though perhaps not as the pure film. A functional was run so long at one temperature at most, so growth may start late at others too. In rev-vdW-DF2 at 325 and 400 °C a dose converts or removes nearly all of the main solid in the one layer within reach, so with a deeper reach it might go on. Near or below the simulated amounts of C* and N*, DFT's layers rebuild the face or react, so their saturation is unsure, and a real face may go on reacting.", "rev-vdW-DF2": {"outcomes": {"50 to 75 °C": "no growth of Ni2Al3, with solid AlN favoured", "100 °C": "unlimited growth, off the film's composition, with solid C favoured", "125 to 200 °C": "no growth of Ni2Al3, with solid C favoured", "225 to 250 °C": "self-limited growth, off the film's composition, with solid C favoured", "275 °C": "self-limited growth, off the film's composition, with solid C favoured; the precursor by itself deposits more if its residues can form Ni3C (which is unstable to its elements at 300 °C, and so stands for an impure film)", "300 °C": "self-limited growth, with solid AlN favoured", "325 °C": "self-limited growth, with solid AlN favoured; a dose converts or removes nearly all of the main solid within reach, so the amounts may depend on that assumed depth", "350 °C": "self-limited growth, with solid AlN favoured", "375 °C": "growth, with solid C favoured; the co-reactant by itself, from the clean face, goes on depositing its own metal", "400 °C": "growth, off the film's composition, with solid AlN favoured; a dose converts or removes nearly all of the main solid within reach, so the amounts may depend on that assumed depth; the co-reactant by itself, from the clean face, goes on depositing its own metal", "425 °C": "growth, off the film's composition, with solid AlN favoured; the co-reactant by itself, from the clean face, goes on depositing its own metal", "450 °C": "growth, off the film's composition, with solid AlN favoured; a dose converts or removes nearly all of the main solid within reach, so the amounts may depend on that assumed depth; the co-reactant by itself, from the clean face, goes on depositing its own metal", "475 °C": "the cycles deposit an excess of the co-reactant's metal, off the film's composition, with solid AlN favoured; a dose converts or removes nearly all of the main solid within reach, so the amounts may depend on that assumed depth; the co-reactant by itself, from the clean face, goes on depositing its own metal", "500 to 650 °C": "the cycles deposit an excess of the co-reactant's metal, off the film's composition, with solid AlN favoured; the co-reactant by itself, from the clean face, goes on depositing its own metal"}, "°C": [100, 150, 200, 250, 300, 350, 400], "Ni in a cycle": [0.8, 0, 0.12, 1.3, 2.4, 2.4, 2.7], "Al in a cycle": [0, 0, 0.033, 0.25, 2.7, 3.6, 6.1], "Ni from the precursor alone, with no sink for its carbon": [0.44, 0.015, 0, 0, 0.019, 0.026, 0.023], "the same if its residues can form solids": [0.44, 0.015, 0, 0.19, 0.076, 0, 0], "Ni from the precursor alone, if its residues can form solids, and its carbon graphite, with no barrier": [0.44, 0.015, 0, 0.19, 0.076, 0, 0], "atoms from Al(CH3)3 alone, in one dose after a long exposure of the clean face": [0, 0, 0, 0, 0.021, 0.39, 3.5], "still_changing_in_the_last_cycle": "50 to 100 and 225 to 325 °C", "earlier_cycles_that_did_grow_where_the_last_doesn't,_if_ten_or_more": {"75 °C": 10, "125 °C": 28}, "C left in broken ligands by its first dose": [11, 5.0, 5.2, 5.2, 4.8, 4.9, 5.2], "at_75_°C_where_the_cycles_give_no_growth": {"left_on_each_nm2": {"Ni*": 12, "CH2N*": 6.6, "H*": 2.0, "Al(Me-amd)(CH3)2*": 1.7}, "most_limiting_step": "CH2N* → HCN* + H*, in the dose and purge of Al(CH3)3. Its barrier on the bare face is 1.25 eV. Made ten times faster both ways, it raises the growth a few cycles later from 0.11 to 0.41, the most of 11 tried that pile up no residue. Over the last 20 of 200 more cycles the mean growth is 0.46 with that haste, and 0.11 without."}}, "r²SCAN+rVV10": {"outcomes": {"50 to 100 °C": "no growth of Ni2Al3, with solid AlN favoured", "125 to 200 °C": "no growth of Ni2Al3, with solid C favoured", "225 °C": "self-limited growth, with solid C favoured", "250 to 275 °C": "self-limited growth, with solid C favoured; a dose converts or removes nearly all of the main solid within reach, so the amounts may depend on that assumed depth", "300 °C": "self-limited growth, with solid C favoured", "325 °C": "growth, with solid C favoured; the co-reactant by itself, from the clean face, goes on depositing its own metal", "350 °C": "growth, off the film's composition, with solid AlN favoured; a dose converts or removes nearly all of the main solid within reach, so the amounts may depend on that assumed depth; the co-reactant by itself, from the clean face, goes on depositing its own metal", "375 °C": "growth, off the film's composition, with solid AlN favoured; the co-reactant by itself, from the clean face, goes on depositing its own metal", "400 to 525 °C": "the cycles deposit an excess of the co-reactant's metal, off the film's composition, with solid AlN favoured; a dose converts or removes nearly all of the main solid within reach, so the amounts may depend on that assumed depth; the co-reactant by itself, from the clean face, goes on depositing its own metal", "550 to 650 °C": "the cycles deposit an excess of the co-reactant's metal, off the film's composition, with solid AlN favoured; the co-reactant by itself, from the clean face, goes on depositing its own metal"}, "°C": [100, 150, 200, 250, 300, 350, 400], "Ni in a cycle": [0.064, 0, 0, 1.7, 4.0, 5.1, 4.2], "Al in a cycle": [0, 0.005, 0, 2.4, 6.1, 13, 67], "Ni from the precursor alone, with no sink for its carbon": [0, 0.0052, 0, 0, 0, 0.024, 0.02], "Ni from the precursor alone, if its residues can form solids, and its carbon graphite, with no barrier": [0, 0.0052, 0, 0, 0.021, 0.043, 0.016], "atoms from Al(CH3)3 alone, in one dose after a long exposure of the clean face": [0, 0, 0, 0.041, 0.77, 8.7, 41], "still_changing_in_the_last_cycle": "100 to 150, 325 to 375 and 425 °C", "earlier_cycles_that_did_grow_where_the_last_doesn't,_if_ten_or_more": {"125 °C": 35, "150 °C": 12}, "C left in broken ligands by its first dose": [14, 12, 5.3, 5.3, 4.9, 4.8, 4.9], "at_200_°C_where_the_cycles_give_no_growth": {"left_on_each_nm2": {"N*": 5.3, "CH2*": 4.4, "Al(CH3)*": 4.0, "CH*": 0.85}, "Ni in a cycle, as the mean of the last 20 of 200 more": 0.27, "most_limiting_step": "None was confirmed. Making CH2* + H* → CH3* ten times faster both ways raises the growth a few cycles later from 0.004 to 0.49, the most of 3 tried that pile up no residue, but that gain fades. Over the last 20 of 200 more cycles the mean growth is 0.29 with that haste, and 0.27 without. No other step was followed so long."}}, "optB88-vdW": {"outcomes": {"50 to 75 °C": "no growth of Ni2Al3, with solid AlN favoured", "100 to 200 °C": "no growth of Ni2Al3, with solid C favoured", "225 to 275 °C": "self-limited growth, off the film's composition, with solid C favoured", "300 °C": "self-limited growth, with solid C favoured", "325 °C": "self-limited growth, with solid AlN favoured; a dose converts or removes nearly all of the main solid within reach, so the amounts may depend on that assumed depth", "350 °C": "self-limited growth, with solid C favoured", "375 to 400 °C": "growth, with solid AlN favoured; the co-reactant by itself, from the clean face, goes on depositing its own metal", "425 °C": "growth, off the film's composition, with solid AlN favoured; the co-reactant by itself, from the clean face, goes on depositing its own metal", "450 °C": "growth, off the film's composition, with solid AlN favoured; a dose converts or removes nearly all of the main solid within reach, so the amounts may depend on that assumed depth; the co-reactant by itself, from the clean face, goes on depositing its own metal", "475 to 525 °C": "the cycles deposit an excess of the co-reactant's metal, off the film's composition, with solid AlN favoured; the co-reactant by itself, from the clean face, goes on depositing its own metal", "550 to 625 °C": "the cycles deposit an excess of the co-reactant's metal, off the film's composition, with solid AlN favoured; a dose converts or removes nearly all of the main solid within reach, so the amounts may depend on that assumed depth; the co-reactant by itself, from the clean face, goes on depositing its own metal", "650 °C": "the cycles deposit an excess of the co-reactant's metal, off the film's composition, with solid AlN favoured; the co-reactant by itself, from the clean face, goes on depositing its own metal"}, "°C": [100, 150, 200, 250, 300, 350, 400], "Ni in a cycle": [0.0057, 0, 0.1, 0.67, 1.5, 2.1, 2.5], "Al in a cycle": [0, 0, 0.063, 0.53, 1.8, 3.3, 4.5], "Ni from the precursor alone, with no sink for its carbon": [0.024, 0, 0, 0, 0.0082, 0, 0.006], "Ni from the precursor alone, if its residues can form solids, and its carbon graphite, with no barrier": [0.024, 0, 0, 0.019, 0.021, 0, 0], "atoms from Al(CH3)3 alone, in one dose after a long exposure of the clean face": [0, 0, 0, 0, 0, 0.28, 2.5], "still_changing_in_the_last_cycle": "100, 200, 275 to 300 and 600 to 650 °C", "earlier_cycles_that_did_grow_where_the_last_doesn't,_if_ten_or_more": {"150 °C": 10}, "C left in broken ligands by its first dose": [9.7, 5.1, 5.3, 5.3, 5.0, 4.9, 5.3], "at_200_°C_where_the_cycles_give_no_growth": {"left_on_each_nm2": {"N*": 5.3, "CH2*": 5.0, "Ni*": 4.8, "CH*": 0.28}, "most_limiting_step": "CH2N* → HCN* + H*, in the dose and purge of Ni(Me-amd)2. Its barrier on the bare face is 1.22 eV. Made ten times faster both ways, it raises the growth a few cycles later from 0.031 to 0.07, the most of 10 tried that pile up no residue. Over the last 20 of 200 more cycles the mean growth is 0.083 with that haste, and 0.047 without."}}, "RPBE": {"outcomes": {"50 to 100 °C": "no growth of Ni2Al3, with solid AlN favoured", "125 °C": "unlimited growth, off the film's composition, with solid C favoured", "150 to 250 °C": "no growth of Ni2Al3, with solid C favoured", "275 °C": "no growth of Ni2Al3, with solid AlN favoured", "300 °C": "no growth of Ni2Al3, with solid AlN favoured; the co-reactant by itself, from the clean face, goes on depositing its own metal", "325 to 350 °C": "growth, off the film's composition, with solid AlN favoured; the co-reactant by itself, from the clean face, goes on depositing its own metal", "375 °C": "the cycles deposit an excess of the co-reactant's metal, with solid AlN favoured; the co-reactant by itself, from the clean face, goes on depositing its own metal", "400 °C": "the cycles deposit an excess of the co-reactant's metal, with solid C favoured; the co-reactant by itself, from the clean face, goes on depositing its own metal", "425 to 525 °C": "the cycles deposit an excess of the co-reactant's metal, off the film's composition, with solid C favoured; the co-reactant by itself, from the clean face, goes on depositing its own metal", "550 to 650 °C": "the cycles deposit an excess of the co-reactant's metal, off the film's composition, with solid AlN favoured; the co-reactant by itself, from the clean face, goes on depositing its own metal"}, "°C": [100, 150, 200, 250, 300, 350, 400], "Ni in a cycle": [0.091, 0.009, 0, 0.0056, 0.028, 0.24, 0.13], "Al in a cycle": [0, 0, 0, 0.008, 0.14, 3.2, 26], "Ni from the precursor alone, with no sink for its carbon": [0.37, 0, 0, 0, 0, 0, 0], "Ni from the precursor alone, if its residues can form solids, and its carbon graphite, with no barrier": [0.37, 0, 0, 0, 0, 0, 0.017], "atoms from Al(CH3)3 alone, in one dose after a long exposure of the clean face": [0, 0, 0, 0.0074, 0.31, 3.5, 4.7], "still_changing_in_the_last_cycle": "75 to 150, 200 and 250 to 300 °C", "earlier_cycles_that_did_grow_where_the_last_doesn't,_if_ten_or_more": {"150 °C": 58, "175 °C": 23, "200 °C": 53}, "C left in broken ligands by its first dose": [5.8, 3.6, 3.8, 4.6, 3.7, 3.0, 2.9], "at_100_°C_where_the_cycles_give_no_growth": {"left_on_each_nm2": {"Ni*": 11, "CH2N*": 3.3, "CH2*": 1.7, "N*": 1.7}, "Ni in a cycle, as the mean of the last 20 of 200 more": 1.1, "most_limiting_step": "CH2N* → HCN* + H*, in the dose and purge of Al(CH3)3. Its barrier on the bare face is 1.31 eV. Made ten times faster both ways, it raises the growth a few cycles later from 0.068 to 16, the most of 17 tried that pile up no residue. Over the last 20 of 200 more cycles the mean growth is 11 with that haste, and 1.1 without."}}, "rev-vdW-DF2, if every adsorbate crowds every other": {"50 to 175 °C": "no growth of Ni2Al3, with solid AlN favoured", "200 to 300 °C": "no growth of Ni2Al3, with solid C favoured", "325 to 350 °C": "no growth of Ni2Al3, with solid AlN favoured", "375 to 650 °C": "no growth of Ni2Al3, with solid AlN favoured; the co-reactant by itself, from the clean face, goes on depositing its own metal"}}, "one_simulated_cycle": {"about": "Cycle 100 of rev-vdW-DF2's simulation at 300 °C, on each nm². Only the largest amounts are given.", "doses": [{"dose": "Ni(Me-amd)2", "gases_given_off_less_taken_up": {"Ni(Me-amd)2(g)": -2.4, "CH3NC(CH3)NCH2(g)": 2.0, "H2(g)": 1.3, "CH3CHNCH3(g)": 0.58, "HCN(g)": 0.56}, "left_after_its_purge": {"N*": 12, "Ni*": 2.7, "Al(Me-amd)*": 2.2, "CH*": 0.48}, "change_in_solids": {"NiAl(s)": -0.66, "Ni5Al3(s)": 0.49, "Ni2Al3(s)": -0.46, "Ni3Al4(s)": -0.39}}, {"dose": "Al(CH3)3", "gases_given_off_less_taken_up": {"CH3(g)": 10, "Al(CH3)3(g)": -5.0, "Al(Me-amd)(CH3)2(g)": 2.2, "H2(g)": 0.03, "AlH(CH3)2(g)": 0.0051}, "left_after_its_purge": {"N*": 12, "CH*": 0.46, "C*": 0.057, "Al*": 0.056}, "change_in_solids": {"NiAl(s)": 2.4, "Ni2Al3(s)": 0.62, "Ni3Al4(s)": 0.53, "Ni5Al3(s)": -0.49}}, {"dose": "H2", "gases_given_off_less_taken_up": {"H2(g)": -0.076, "Al(CH3)3(g)": 0.018}, "left_after_its_purge": {"N*": 12, "CH*": 0.45, "Al*": 0.056}, "change_in_solids": {}}], "atoms_still_piling_up_in_each_cycle": {"N": 0.015}}, "simulated_window_up_to_400_°C": {"rev-vdW-DF2": "none", "r²SCAN+rVV10": "none", "optB88-vdW": "none", "RPBE": "none", "agreement": "No functional has one.", "rev-vdW-DF2, if every adsorbate crowds every other": "none", "self-limited growth, without the window's other conditions": {"rev-vdW-DF2": "225 to 350 °C", "r²SCAN+rVV10": "225 to 300 °C", "optB88-vdW": "225 to 350 °C", "RPBE": "none"}}}